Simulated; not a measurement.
{"material": "amorphous Ta₈₄Ba₁₆ oxide", "nominal_atomic_percent": {"Ba": 4.91, "O": 69.33, "Ta": 25.77}, "how_its_cells_were_made": "The learned potential PET-MAD-S 1.6 cooled 6 melts of about 101 atoms (starting temperature 4300 to 4500 K) at 94 to 99 K/ps, with its pressure corrected to DFT's, to 45% of their starting temperature, and then to 300 K in a few ps. VASP, in r²SCAN+rVV10 without spin, then relaxed each glass's atoms and volume at 0 K. Springs kept the hot anions from pairing. So fast a quench leaves more disorder than a real glass has, and the composition may really crystallise or unmix.", "cell": "Number 2 of 6. One cell's values scatter about the glass's.", "atoms_in_the_cell": {"Ba": 5, "O": 70, "Ta": 26}, "structure": {"method": "A learned potential's quench, last relaxed in r²SCAN+rVV10 by our DFT code.", "cubic_cell_side_angstrom": 11.481, "positions_angstrom": {"Ba": [[8.46, 11.23, 7.19], [7.93, 1.7, 2.89], [9.86, 9.82, 10.83], [1.56, 6.14, 5.38], [4.21, 8.83, 8.07]], "O": [[0.48, 6.1, 0.59], [10.01, 0.49, 9.44], [9.14, 6.96, 7.11], [3.18, 9.07, 4.45], [10.79, 4.93, 5.88], [3.78, 5.77, 6.53], [5.23, 2.49, 2.39], [7.02, 8.44, 8.22], [9.1, 2.05, 0.51], [4.43, 4.8, 0.76], [9.44, 11.42, 4.5], [0.57, 7.89, 7.1], [4.05, 2.16, 5.4], [10.22, 2.82, 9.22], [0.94, 10.86, 8.81], [10.64, 2.08, 3.47], [7.4, 5.74, 9.63], [4.08, 6.72, 3.9], [7.13, 4.03, 2.06], [4.03, 0.02, 3.46], [8.85, 4.2, 3.89], [0.52, 0.09, 3.21], [6.08, 11.34, 1.8], [5.74, 3.17, 7.32], [7.7, 9.36, 2.76], [4.92, 8.74, 2.03], [0.18, 8.48, 1.06], [10.38, 8.04, 3.58], [3.55, 4.18, 3.48], [5.16, 1.51, 11.36], [3.17, 0.06, 0.52], [2.29, 10.01, 6.7], [5.66, 7.92, 5.9], [7.36, 2.99, 9.64], [8.35, 9.19, 5.52], [2.58, 6.33, 9.96], [7.64, 0.27, 10.29], [11.21, 0.38, 6.93], [9.19, 7.62, 9.7], [0.57, 11.14, 0.18], [7.79, 6.73, 4.58], [5.32, 7.32, 10.32], [3.08, 7.2, 0.9], [1.45, 7.21, 3.04], [1.19, 3.41, 4.67], [10.25, 9.38, 8.01], [8.55, 4.0, 7.52], [11.35, 10.09, 5.25], [6.94, 1.25, 5.51], [2.26, 9.61, 2.16], [4.64, 11.1, 6.2], [11.34, 5.17, 3.19], [1.52, 1.48, 9.98], [10.08, 10.25, 2.12], [7.54, 8.5, 0.1], [2.67, 1.88, 2.36], [6.05, 0.62, 8.18], [3.85, 11.25, 9.38], [9.25, 6.34, 1.89], [11.0, 5.48, 8.42], [6.22, 6.26, 2.22], [0.22, 7.82, 9.84], [5.97, 4.75, 4.31], [6.59, 5.8, 6.92], [2.29, 9.22, 10.59], [0.62, 2.84, 7.66], [5.02, 4.76, 9.39], [10.29, 2.44, 5.85], [1.81, 0.78, 5.12], [5.66, 10.1, 10.97]], "Ta": [[5.68, 0.29, 10.11], [10.59, 7.36, 8.33], [4.27, 5.82, 10.65], [10.46, 3.91, 7.48], [9.3, 9.56, 3.75], [7.85, 5.65, 2.94], [11.18, 6.77, 2.18], [7.31, 7.56, 9.88], [11.18, 0.75, 4.87], [8.77, 1.87, 10.27], [3.19, 10.83, 5.06], [1.53, 7.47, 11.16], [2.73, 2.6, 4.09], [6.82, 4.35, 8.32], [5.48, 1.46, 6.5], [3.19, 8.0, 2.73], [7.61, 7.6, 6.25], [10.62, 3.78, 4.31], [0.41, 9.87, 7.05], [0.16, 1.33, 8.72], [4.31, 0.93, 1.77], [5.14, 6.12, 5.44], [5.25, 4.45, 2.46], [0.57, 10.35, 1.83], [2.23, 11.13, 10.39], [6.36, 9.54, 1.32]]}}, "density": {"method": "The volume that VASP's r²SCAN+rVV10 gave after the learned potential's quench.", "known_error": "It was 4% from the measured density (root mean square) in 45 oxide glasses and dense films.", "g_per_cm3": 7.14}, "thermal_conductivity": {"method": "Calculated by the harmonic theory of Allen and Feldman, in r²SCAN+rVV10 without spin, by our plane-wave PAW DFT code. That relaxed the cell's atoms again at its volume, to 0.003 eV/Å, and found its force constants by perturbation theory, at 500 eV and Γ. They were interpolated to 4×4×4 wavevectors, with the long-ranged forces of the Born charges. A mode's diffusivity sums its couplings to the others by the heat flux, and we gave that sum's delta function a Gaussian's standard deviation of 1 meV, which is four spacings of the lower half of the modes. The modes have Bose–Einstein statistics, and the structure is frozen at every temperature. Anharmonicity, the long free paths of sound waves, any electrons' heat and a film's interfaces are left out.", "known_error": "It usually reads low, and it failed its check on films. For about 55 bulk oxide glasses at room temperature, it gave a median 0.8 of the measured value, and 0.65 to 1.1 for eight in ten. About a quarter of those were measured as diffusivities, which we multiplied by our own heat capacities. For 19 oxide and nitride films the median was 0.8 too, but that range was 0.5 to 1.6, and it predicted the changes between one laboratory's films no better than assuming none. In–Zn and In–Ga–Zn oxides read 0.45 to 0.75, and no oxide of Hf or Zr could be checked. Other temperatures are nearly unchecked, and the cold values can be much lower still, as Si₃N₄'s was at 100 K.", "at_300_k_w_per_m_k": 0.601, "along_x_y_and_z_at_300_k_w_per_m_k": [0.653, 0.578, 0.571], "by_temperature_w_per_m_k": {"100 K": 0.328, "150 K": 0.432, "200 K": 0.507, "250 K": 0.561, "300 K": 0.601, "400 K": 0.652, "500 K": 0.682, "600 K": 0.701}}, "dielectric_response": {"method": "Perturbation theory in r²SCAN+rVV10 by our DFT code, on a shifted 2×2×2 mesh, with the ions' part from the harmonic modes at Γ. One soft mode can dominate that part in a cell.", "known_error": "These weren't themselves checked against measurements. In 356 oxide cells both constants were a median 2% above those of a method in VASP, whose static constant erred by about 25% against measured oxides. That one was 1.6 to 1.8 times too high for five of nine films with much La or Zr, and only 0.4 to 0.6 of the four highest measured constants, those of Nb₂O₅, SrTa₂O₆, LaLuO₃ and a bismuth borate.", "electronic_dielectric_constant": 4.05, "static_dielectric_constant": 20.3, "mean_born_charges_e": {"Ba": 2.85, "O": -2.49, "Ta": 6.14}}, "run_times": ["r²SCAN+rVV10 relaxation, perturbation theory with a field and Allen–Feldman sums in our DFT code (101 atoms): 677 s on 16 vCPUs (AMD EPYC)."]}